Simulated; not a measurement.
{"formula": "CsTl2NbBr8", "space_group": "P2/m", "property": "electric field gradients and quadrupole couplings", "method": {"name": "r²SCAN+rVV10", "program": "dft", "known_error": "In our tests on 74 crystals, 83 quadrupole couplings of various elements lay typically 10% from the measured ones, and within 25% four times in five, though small ones can be far off."}, "notes": ["The gradients are for atoms at rest. Vzz is the tensor's principal value of largest size. A coupling is the size of eQVzz/h, for the isotope's tabulated quadrupole moment Q (Stone, IAEA, INDC(NDS)-0833, 2021). A site's number counts its element's sites in the structure's order.", "Spin–orbit coupling is left out, which can move the gradients at and beside Tl. In our tests it moved some heavy elements' by next to nothing, and Bi's in Bi₂Se₃ by over half.", "We haven't compared a gradient at Tl with measurement, so the known error doesn't cover it."], "caution": "Some of these results are doubtful; see the notes after them.", "values": {"sites": {"Cs": {"Vzz_1e21_V_per_m2": -6.55, "asymmetry": 0.1, "isotope": "133Cs", "quadrupole_coupling_size_MHz": 0.543, "highest_NQR_line_MHz": 0.116}, "Tl": {"Vzz_1e21_V_per_m2": 14.7, "asymmetry": 0.88}, "Nb": {"Vzz_1e21_V_per_m2": -4.12, "asymmetry": 0.14, "isotope": "93Nb", "quadrupole_coupling_size_MHz": 31.9, "highest_NQR_line_MHz": 5.31}, "Br1": {"Vzz_1e21_V_per_m2": -7.76, "asymmetry": 0.76, "Vzz_axis": "at 84° to its shortest bond (to Tl)", "isotope": "79Br", "quadrupole_coupling_size_MHz": 57.9, "highest_NQR_line_MHz": 31.7}, "Br2": {"Vzz_1e21_V_per_m2": 12.9, "asymmetry": 0.36, "Vzz_axis": "towards a neighbouring Nb", "isotope": "79Br", "quadrupole_coupling_size_MHz": 96.1, "highest_NQR_line_MHz": 49.1}, "Br3": {"Vzz_1e21_V_per_m2": 16.6, "asymmetry": 0.25, "Vzz_axis": "towards a neighbouring Nb", "isotope": "79Br", "quadrupole_coupling_size_MHz": 124, "highest_NQR_line_MHz": 62.6}}}, "structure": {"cell": {"a": 6.255, "b": 10.028, "c": 7.466, "beta": 115.7}, "sites": [["Cs", "1a", 0, 0, 0], ["Tl", "2k", 0, 0.2293, 0.5], ["Nb", "1b", 0, 0.5, 0], ["Br", "2m", 0.3384, 0, 0.7], ["Br", "2n", 0.2204, 0.5, 0.7884], ["Br", "4o", 0.2755, 0.3203, 0.2223]], "relaxed_in": "r²SCAN+rVV10", "starting_structure": "a calculated one from the Alexandria database"}, "ground_state": {"method": "r²SCAN+rVV10", "program": "dft", "energy_above_hull_meV_per_atom": 73, "magnetic_order": "none"}, "notes_on_the_results": {"notes": ["By Löwdin's projections, Br1's p orbital along the axis of Vzz holds 1.87 electrons, and the two across it 1.77 each on average; Br2's p orbital along the axis of Vzz holds 1.67 electrons, and the two across it 1.77 each on average; Br3's p orbital along the axis of Vzz holds 1.66 electrons, and the two across it 1.79 each on average. These counts move charge from anions to cations, so they compare only between sites with like neighbours, and to about 0.03 electron. In our tests an imbalance of under 0.2 electron followed the gradient poorly.", "Where the asymmetry is near 1, Vzz's sign and axis say little.", "The remaining notes are on the crystal's structure and ground state.", "At its size, the gap in r²SCAN+rVV10 is typically 20 to 40% too narrow, by our tests, and can be under half the real one."]}, "run_times": {"this_property": ["r²SCAN+rVV10 single point with electric field gradients (12 atoms, 100 k-points): 10 s on 16 vCPUs (Intel Xeon).", "r²SCAN+rVV10 single point (12 atoms, 100 k-points): 21 s on 16 vCPUs (Intel Xeon).", "Together these used 8.3 vCPU-minutes."]}}